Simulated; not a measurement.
{"formula": "Mg3CdO4", "space_group": "Pmmm", "property": "spin–orbit splittings at the band edges", "method": {"name": "r²SCAN with spin–orbit coupling", "program": "dft", "known_error": "In our tests on 11 semiconductors with no atom heavier than tellurium, r²SCAN's split-off energies were typically 5% under the measured ones (in Carrier and Wei, arXiv:cond-mat/0403409), while its gaps are usually too narrow, and its spin splittings have had only one test against measurement (Sakano et al., arXiv:1205.3005)."}, "notes": ["The bands, and so the gap, were made self-consistent with spin–orbit coupling, with no atom moved.", "The crystal has an inversion, which with time reversal keeps every level twofold, so no band's spins are split.", "Coordinates of k are in the reciprocal axes of the conventional cell.", "The remaining notes are on the crystal's structure and ground state.", "The gap in r²SCAN is typically 20 to 30% too narrow, by our tests."], "caution": "The crystal's structure or ground state is in some doubt; see the notes after the results.", "values": {"r²SCAN_gap_without_the_coupling_eV": 2.57, "r²SCAN_gap_with_the_coupling_eV": 2.57, "valence_top_at": "near k = (0.12, 0.49, 0.49)", "conduction_bottom_at": "Γ", "valence_spin_splitting_meV": 0, "valence_spin_splitting_coefficient_α_eV_Å": 0, "conduction_spin_splitting_meV": 0, "conduction_spin_splitting_coefficient_α_eV_Å": 0}, "structure": {"cell": {"a": 3.06, "b": 4.381, "c": 6.207}, "sites": [["Mg", "1a", 0, 0, 0], ["Mg", "2t", 0.5, 0.5, 0.2396], ["Cd", "1c", 0, 0, 0.5], ["O", "1e", 0, 0.5, 0], ["O", "1g", 0, 0.5, 0.5], ["O", "2s", 0.5, 0, 0.2234]], "relaxed_in": "r²SCAN", "starting_structure": "a calculated one from the Open Quantum Materials Database"}, "ground_state": {"method": "r²SCAN", "program": "dft", "energy_above_hull_meV_per_atom": 83, "magnetic_order": "none"}, "notes_on_the_results": {"notes": ["Without the coupling, neither edge is a threefold level that lies clear of the other bands, so no split-off energy is given.", "The remaining notes are on the crystal's structure and ground state.", "Another structure of this formula, one built by analogy with a form of Ca₃CdO₄, in space group Cmmm, lies 6 meV per atom below the crystal."]}, "run_times": {"this_property": ["r²SCAN+SOC single point with band energies (8 atoms, 108 k-points, with a search for the band edges over many further k-points): 4 s on 16 vCPUs (AMD EPYC)."]}}